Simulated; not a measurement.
{"formula": "PbS", "space_group": "Fm-3m", "property": "relaxed structure and ground state", "method": {"name": "BEEF-vdW", "program": "VASP 6.6.1", "in_general": "The crystal is relaxed with density functional theory in VASP, a plane-wave PAW code, using BEEF-vdW, a nonlocal van der Waals functional that was trained on molecules, solids and surfaces, with spin. DFT starts from a learned potential's guess (PET-MAD or PET-OMat) where that lies near the starting structure, and from the starting structure too where the guess goes far. A few collinear magnetic orders are tried wherever a moment survives, and the relaxation keeps the starting symmetry unless such an order lowers it. All this is at 0 K, for perfectly ordered crystals, without zero-point energy, spin–orbit coupling or a Hubbard U. VASP gives the energies, forces and stresses, and our own optimiser moves the atoms and the cell, with the stress corrected for the finite cutoff.", "caveats": ["Spin–orbit coupling, which is left out, may narrow or close this gap. In our tests on 186 insulators with lead, pooled over methods from PBE and r²SCAN to hybrids and G₀W₀, it took 0.3 eV off the gap in the median, and up to 1.4."]}, "values": {"volume_Å3_per_atom": 27.81, "density_g_per_cm3": 7.14, "formation_energy_eV_per_atom": -0.592, "band_gap_eV": 0.71, "least_direct_gap_eV": 0.71, "magnetic_order": "none"}, "structure": {"cell": {"a": 6.059}, "sites": [["Pb", "4a", 0, 0, 0], ["S", "4b", 0.5, 0.5, 0.5]], "relaxed_in": "BEEF-vdW", "starting_structure": "a measured one from the Crystallography Open Database", "before_relaxation": {"space_group": "Fm-3m", "cell": {"a": 5.93}, "sites": [["Pb", "4a", 0, 0, 0], ["S", "4b", 0.5, 0.5, 0.5]]}}, "measured": ["Measured at 250 K: a = 5.930 Å (Noda et al., Acta Crystallographica C, 1987; COD 9013402). The relaxed volume is 6.7% larger."], "notes_on_the_results": {"notes": ["Relaxed PbS: space group Fm-3m, 2 atoms in the primitive cell, 27.81 Å³ per atom, 7.14 g/cm³", "Neighbours: Pb has 6 S at 3.03 Å [PbS₆ octahedron]. S has 6 Pb at 3.03 Å.", "Formation energy: −0.592 eV per atom, from fcc Pb (space group Fm-3m) and orthorhombic S₈ (space group Fddd).", "Magnetism: no moments survive from a start with parallel spins.", "Band gap (BEEF-vdW): 0.71 eV, direct, at L. Spin–orbit coupling, which is left out, may narrow or close this gap. In our tests on 186 insulators with lead, pooled over methods from PBE and r²SCAN to hybrids and G₀W₀, it took 0.3 eV off the gap in the median, and up to 1.4."]}, "run_times": {"this_calculation": ["VASP, BEEF-vdW single point (2 atoms, 5×5×5 k-mesh, spin-polarised, light settings): 16 s on 16 vCPUs (AMD EPYC).", "The learned potential PET-OMat, finite-difference Hessian to precondition DFT's relaxation, 2 runs (2 atoms): 9 s each on 4 vCPUs (AMD EPYC).", "VASP, BEEF-vdW relaxation, 2 runs (2 atoms, 3 steps): 26 s (5×5×5 k-mesh) and 46 s (7×7×7 k-mesh) on 16 vCPUs (AMD EPYC).", "VASP, BEEF-vdW single point with band energies (2 atoms, 6×6×6 k-mesh, bands at 49 k-points): 21 s on 16 vCPUs (AMD EPYC).", "Together these used 30 vCPU-minutes."]}}